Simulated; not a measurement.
{"property": "XPS core-level shifts at a defect", "host": "diamond", "formula": "C", "space_group": "Fd-3m", "defect": "B on a site of C next to S on a site of C", "symbol": "B_C–S_C(+1)", "charge": 1, "series": ["Core-level shifts of B in diamond", "Core-level shifts of S in diamond", "Core-level shifts of the host's atoms around a guest on a site of C next to S on a site of C in diamond"], "method": "Every value is calculated by DFT, and not measured, in the plane-wave PAW program VASP 6.6.1. The cell has 216 sites, on a lattice from r²SCAN in our DFT code, with one mean-value k-point, a cutoff of 410 eV and the PAW files B_GW, C and S_GW. The start is the lowest state of this charge in an earlier search of many sites, shapes and spins, in r²SCAN and HSE06. Its relaxation is in the meta-GGA r²SCAN, as a closed shell. That state's bonds, charges and core levels are used to choose at most three atoms, within 5.5 Å of the defect. On that structure, r²SCAN, the screened hybrid HSE06 and the GGA PBEsol give each one's binding energy as the difference of two total energies (ΔSCF), without and with a whole core hole. Its electron leaves the cell, the valence electrons relax, and the atoms and the other core electrons are held. The hole has no spin, and there is no spin–orbit coupling. Such an energy holds a constant of the PAW file, so only its shift is given, from a reference in the same supercell. Our own code aligns each cell with the perfect one by its far atoms' core levels, and takes out the potential of a charged defect's images, as Kumagai and Oba's point charges (Phys. Rev. B 89, 195205) in the crystal's calculated static permittivity. The warm-ups start from neutral atoms' density, which in a charged cell draws a harmless warning from VASP's mixer (BRMIX).", "definitions": "A positive shift is to a higher binding energy. It's that between two peaks of one sample, with one Fermi level, in the limit of few defects. A defect that moves the Fermi level also moves all the peaks together, which isn't counted. A charged defect's own potential is counted, with no screening by free carriers or by a nearby defect of the other sign. The initial-state part is from the Kohn–Sham core level in the ground state, and the screening part is the rest, which is negative where the electrons screen the hole better than at the reference. The final state is the one that an SCF with a closed shell reached, and there are no satellites, widths or intensities. Few atoms lie beside a dilute defect, so a shift doesn't show that its peak could be seen. A small v is a vacancy.", "lab_check": "This method missed its lab check, whose mark was a mean miss of 25%. On 36 shifts of a host's atom with one or two known bonds changed, r²SCAN's mean miss was 0.63 eV, or 56% of the measured shifts' mean size (59% in HSE06 and 52% in PBEsol). Of the 34 that were measured at 0.3 eV or more, it gave 33 the right sign and 1 almost no shift, but it gave the smaller shift of Si–H in silicon the wrong sign. All are lines of O, C, Si, Ge or As, so no metal's line was checked, and none was measured at a lone defect in a bulk crystal. They are of the same bond at a surface, at an interface or in a film, where its strain, screening and charge differ. Our shift was too large in 13 of the 14 where our defect was charged (mostly O–H), and too small in 15 of the 22 where it was neutral. On 6 shifts between two forms of a guest, mostly in heavily doped or implanted samples, r²SCAN's mean miss was 2.55 eV (89%), with every sign right. Most of that miss is from two shifts in SiO₂ between forms of opposite charge, which it made about 2.5 times too large.", "known_error": "In our tests in r²SCAN, a cell about twice as large moved 35 shifts at 16 charged defects by a mean 0.02 eV (1.5% of their mean size) and at most 0.08, and 12 shifts at 6 neutral ones by a mean 0.04 eV (6%) and at most 0.15, at a deep defect in silicon. A cutoff of 600 eV with harder PAW files for the light elements moved 20 shifts by a mean 0.01 eV (0.7%). Like atoms' core levels in the perfect cells differ by up to 0.04 eV, and mostly by under 0.01, so a shift of under 0.1 eV means little. Searching 61 defects again, with three times the random moves, found a lower state at 7 of their 183 stable charges (4%).", "notes": ["With one k-point, atoms that should be alike beside a deep defect in silicon can differ in their places and shifts, and the most shifted of them is the one given. This host has shown the same error.", "In our test on one pair of gas molecules, the frozen core of this PAW file for B made the B 1s shift 7% larger than all-electron ΔSCF's in PySCF.", "In our tests on a few gas molecules, the frozen core of this PAW file for S made S 2p shifts about 6% larger than all-electron ΔSCF's in PySCF."], "lines": [{"line": "B 1s", "atom": "B1", "which": "the defect's own B", "neighbours_in_r²SCAN": "3 C at 1.56 Å and 1 S at 1.72 Å", "against": "the line of B_C(-1) in the same crystal", "shift_eV": {"r²SCAN": 3.09, "HSE06": 3.15, "PBEsol": 3.1}, "agreement_between_methods": "The three methods agree on the sign. They span 0.06 eV, or 2% of their mean size.", "parts_in_r²SCAN_eV": {"initial_state": 3.14, "screening": -0.05}, "alignment_and_images_included_in_r²SCAN_eV": 1.37, "reference_sites_in_r²SCAN": [{"neighbours": "4 C at 1.58 Å"}]}, {"line": "S 2p", "atom": "S2", "which": "the defect's own S", "neighbours_in_r²SCAN": "3 C at 1.70 Å and 1 B at 1.72 Å", "against": "the line of S_C(+2) in the same crystal", "shift_eV": {"r²SCAN": -1.82, "HSE06": -1.87, "PBEsol": -1.78}, "agreement_between_methods": "The three methods agree on the sign. They span 0.09 eV, or 5% of their mean size.", "parts_in_r²SCAN_eV": {"initial_state": -1.95, "screening": 0.13}, "alignment_and_images_included_in_r²SCAN_eV": -0.65, "reference_sites_in_r²SCAN": [{"neighbours": "4 C at 1.70 Å"}]}, {"line": "C 1s", "atom": "C8", "which": "the C whose bonds the defect changes most, or one of several such, which is on or near a site of its own, 1.7 Å from the nearest part of the defect", "neighbours_in_r²SCAN": "3 C at 1.53 to 1.54 Å and 1 S at 1.70 Å", "against": "the line of C in the perfect crystal", "shift_eV": {"r²SCAN": 1.81, "HSE06": 1.87, "PBEsol": 1.78}, "agreement_between_methods": "The three methods agree on the sign. They span 0.09 eV, or 5% of their mean size.", "parts_in_r²SCAN_eV": {"initial_state": 1.95, "screening": -0.14}, "alignment_and_images_included_in_r²SCAN_eV": 0.71, "reference_sites_in_r²SCAN": [{"neighbours": "4 C at 1.54 Å"}]}], "structure_in_r²SCAN": {"shape": "One B lies on a 4-fold site of C, with 3 C at 1.56 Å and 1 S at 1.72 Å. One S lies on a 4-fold site of C, with 3 C at 1.70 Å and 1 B at 1.72 Å. Those two atoms are 1.72 Å apart.", "largest_force_eV_per_Å": 0.01, "triplet_above_the_closed_shell_at_this_structure_and_k_point_eV": 3.98, "nearest_and_most_shifted_atoms": {"columns": "atom, x, y and z (Å from the defect's middle), and initial-state shift (eV; B 1s, C 1s and S 2p) from its own site in the perfect crystal, or for one of the defect's own atoms from its reference", "rows": ["B1 0.497 -0.497 0.497 +3.14", "S2 -0.497 0.498 -0.497 -1.95", "C3 -0.537 -1.322 1.321 -0.18", "C4 1.322 0.537 1.321 -0.18", "C5 1.322 -1.322 -0.538 -0.17", "C6 -1.486 -0.463 -1.487 +1.95", "C7 0.464 1.487 -1.487 +1.95", "C8 -1.487 1.488 0.464 +1.95", "C9 2.186 -2.186 0.379 +0.45", "C10 2.186 -0.379 2.186 +0.45", "C11 0.379 -2.186 2.186 +0.45", "C12 0.395 1.405 2.184 +0.68", "C13 -1.405 -0.395 2.184 +0.68", "C14 -1.405 -2.185 0.395 +0.68", "C15 2.185 1.405 0.394 +0.68", "C16 0.395 -2.185 -1.405 +0.68", "C17 -2.316 0.501 1.305 +1.19", "C18 -0.500 -1.306 -2.316 +1.19", "C19 -2.319 0.507 -2.319 +1.23", "C20 -2.319 2.319 -0.508 +1.23", "C21 -0.507 2.319 -2.320 +1.23"]}, "references": {"B_C(-1)": "One B lies on a 4-fold site of C, with 4 C at 1.58 Å.", "S_C(+2)": "One S lies on a 4-fold site of C, with 4 C at 1.70 Å."}, "primitive_cell_Å": ["0.0000 1.7799 -1.7799", "-1.7799 -1.7799 0.0000", "0.0000 1.7799 1.7799"], "supercell_matrix": [[-3, 0, 3], [-3, 0, -3], [-3, -6, -3]], "nearest_image_Å": 10.7}, "run_times": ["r²SCAN relaxation in VASP, with core levels and a triplet's single point, 3 runs (216 atoms): 231 to 302 s each on 16 vCPUs (AMD EPYC, Intel Xeon).", "r²SCAN relaxation of the perfect cell in VASP, with core levels and Bader charges (216 atoms): 156 s on 16 vCPUs (AMD EPYC).", "r²SCAN single point in VASP, and its Bader charges in critic2 (216 atoms): 141 s on 16 vCPUs (AMD EPYC).", "r²SCAN single points without a core hole and with each, in VASP, from a semilocal warm-up, 4 runs (216 atoms): 139 to 385 s each on 16 vCPUs (AMD EPYC, Intel Xeon).", "HSE06 single point without a core hole, in VASP, from a semilocal warm-up, 4 runs (216 atoms): 292 to 385 s each on 16 vCPUs (AMD EPYC, Intel Xeon).", "HSE06 single point with a core hole, in VASP, from a semilocal warm-up, 6 runs (216 atoms): 237 to 607 s each on 16 vCPUs (AMD EPYC, Intel Xeon).", "PBEsol single points without a core hole and with each, in VASP, from a semilocal warm-up, 4 runs (216 atoms): 114 to 189 s each on 16 vCPUs (AMD EPYC, Intel Xeon).", "PBEsol single point without a core hole, in VASP, from a semilocal warm-up (216 atoms): 80 s on 16 vCPUs (AMD EPYC)."]}